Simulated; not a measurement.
{"formula": "Fe4Co3", "space_group": "R-3m", "property": "magnetic ground state among collinear orders", "method": {"name": "r²SCAN", "program": "dft", "known_error": "On metals of V to Ni other than oxides and halides in our tests, it told rightly whether a magnet has a net moment or is an antiferromagnet in 82 of 96, made strong magnets' net moments 14% too large on average, and gave moments to 13 of 22 that have no magnetic order. Its competing phases and elements may have used one too. Put on one zero, their energies agreed within 0.13 meV per atom in nine of ten, but about one magnetic run in fifty ended in another state."}, "notes": ["The moments are spins alone, and a site's is that within a sphere whose radius is about 0.4 of its atom's shortest bond.", "A label such as Fe1 counts that element's sites, in the structure's order.", "Moments that are too large can reverse the polarisation's sign, as they do in iron.", "r²SCAN puts the magnetic metals Cr, Fe and Co too low in energy beside many of their compounds, so one that has been made can seem unstable, most of all where that element is among its competing phases.", "In our tests r²SCAN made most magnetic metals' net moments too large, a few by over half. A weak moment can be several times too large, and even a large one may not be real."], "caution": "Some of these results are doubtful; see the notes after them.", "values": {"magnetic_order": "ferromagnetic", "kind_of_order_is_decided_in_this_method": true, "net_moment_μB_per_formula_unit": 16.74, "magnetisation_T": 2.44, "site_moments_μB": {"Fe1": 2.88, "Fe2": 3.0, "Co1": 1.92, "Co2": 1.97}, "spin_polarisation_at_fermi_level_percent": -34, "list_of_orders": [{"order": "parallel spins", "energy_meV_per_magnetic_atom": 0}, {"order": "spins opposed in none of the Co1–Fe1 pairs at 2.43 Å, none of the Co2–Fe1 pairs at 2.45 Å and all of the Co2–Co2 pairs at 2.47 Å", "energy_meV_per_magnetic_atom": 172}, {"order": "spins opposed in half of the Co1–Fe1 pairs at 2.43 Å, none of the Co2–Fe1 pairs at 2.45 Å and none of the Co2–Co2 pairs at 2.47 Å", "energy_meV_per_magnetic_atom": 202}, {"order": "spins opposed in all of the Co1–Fe1 pairs at 2.43 Å, none of the Co2–Fe1 pairs at 2.45 Å and none of the Co2–Co2 pairs at 2.47 Å", "energy_meV_per_magnetic_atom": 234}]}, "structure": {"cell": {"a": 4.01, "c": 17.213}, "sites": [["Fe", "6c", 0, 0, 0.1411], ["Fe", "6c", 0, 0, 0.2861], ["Co", "3a", 0, 0, 0], ["Co", "6c", 0, 0, 0.4281]], "relaxed_in": "r²SCAN", "starting_structure": "a calculated one from the Alexandria database"}, "ground_state": {"method": "r²SCAN", "program": "dft", "energy_above_hull_meV_per_atom": 26}, "notes_on_the_results": {"notes": ["By their coarse meshes of k-points, the list's energies can be several meV off.", "The polarisation is averaged over about 0.1 eV, and is negative since it favours the minority spin.", "Another structure of this formula, one from Alexandria in space group I4/mmm, lies 20 meV per atom below the crystal.", "This is the lowest state found from 38 collinear starts. The list's distances and energies, per Fe or Co atom, are from rougher runs with fewer k-points, on the structure relaxed from parallel spins. With the two compared states relaxed and with the full k-points, the best other state lies 165 meV per Fe or Co atom higher. The list leaves out further states, from +260 up."]}}